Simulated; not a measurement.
{"formula": "BaSr2In", "space_group": "Immm", "property": "electric field gradients and quadrupole couplings", "method": {"name": "r²SCAN", "program": "dft", "known_error": "These runs use the DFT code's usual PAW data, as the ground state did."}, "notes": ["The gradients are for atoms at rest. Vzz is the tensor's principal value of largest size. A coupling is the size of eQVzz/h, for the isotope's tabulated quadrupole moment Q (Stone, IAEA, INDC(NDS)-0833, 2021).", "Spin–orbit coupling is left out, which can move the gradients at and beside In. In our tests it moved some heavy elements' by next to nothing, and Bi's in Bi₂Se₃ by over half.", "The gradients are those of the magnetic state, whose order, uneven filling of the orbitals or slight distortion can give a site a gradient or an asymmetry that the structure's symmetry forbids. Where it makes a site's atoms differ, the largest is given. An NQR line leaves out the hyperfine field of that order, which would split it."], "caution": "Some of these results are doubtful; see the notes after them.", "structure": {"cell": {"a": 4.254, "b": 6.437, "c": 13.738}, "sites": [["Ba", "2a", 0, 0, 0], ["Sr", "4j", 0.5, 0, 0.305], ["In", "2c", 0.5, 0.5, 0]], "relaxed_in": "r²SCAN", "starting_structure": "a calculated one from the Alexandria database"}, "values": {"sites": {"Ba": {"Vzz_1e21_V_per_m2": -7.76, "asymmetry": 0.51, "isotope": "137Ba", "quadrupole_coupling_size_MHz": 44.3, "highest_NQR_line_MHz": 23.1}, "Sr": {"Vzz_1e21_V_per_m2": 4.43, "asymmetry": 0.03, "isotope": "87Sr", "quadrupole_coupling_size_MHz": 32.6, "highest_NQR_line_MHz": 5.44}, "In": {"Vzz_1e21_V_per_m2": -6.13, "asymmetry": 0.75, "Vzz_axis": "along b", "isotope": "115In", "quadrupole_coupling_size_MHz": 114, "highest_NQR_line_MHz": 18.2}}}, "ground_state": {"method": "r²SCAN", "program": "dft", "energy_above_hull_meV_per_atom": null, "magnetic_order": "ferromagnetic", "kind_of_order_is_decided_in_this_method": false}, "notes_on_the_results": {"notes": ["By Löwdin's projections in the DFT code, In's p orbital along the axis of Vzz holds 0.87 electrons, and the two across it 0.77 each on average. These counts move charge from anions to cations, so they compare only between sites with like neighbours, and to about 0.03 electron. In our tests an imbalance of under 0.2 electron followed the gradient poorly.", "At Ba and Sr, a coarser mesh of k-points may change the gradient by up to a quarter, or by 0.04 × 10²¹ V/m² where it is small.", "The remaining notes are on the crystal's structure and ground state.", "The magnetic order is undecided, since no order with opposed spins was tried. DFT often gives a metal weak moments that the real one lacks, so this one's may not be real.", "We don't give the energy above the hull, which is in doubt."]}, "run_times": {"this_property": ["r²SCAN single point with electric field gradients (4 atoms, 6,000 k-points, spin-polarised): 2.4 min on 16 vCPUs (Intel Xeon).", "r²SCAN single point with electric field gradients on a coarser k-mesh as a check (4 atoms, 2,560 k-points, spin-polarised): 2.1 min on 16 vCPUs (Intel Xeon).", "r²SCAN single point, 2 runs (4 atoms, 1,280 k-points, spin-polarised): 23 to 28 s each on 16 vCPUs (AMD EPYC).", "Together these used 86 vCPU-minutes."]}}